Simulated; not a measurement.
{"formula": "Ga2TeS2", "space_group": "Cc", "property": "point defect", "of": {"defect": "Co on Ga's site", "site": ["Ga", "4a", 0, 0.0707, 0]}, "method": {"name": "r²SCAN+rVV10 supercell at one k-point, searched from several starting structures in PBEsol, corrected for its size, and set against HSE06's band edges", "program": "VASP 6.6.1, with our DFT code for the band edges and the permittivity, and pydefect 0.10.1 for the correction", "known_error": "Twenty-nine levels of Ti to Cu, nearly all in tetrahedral semiconductors, were 0.2 eV from measured ones on average, but both in gaps of over 3.5 eV were 0.8 too high; formation energies were 0.5 eV off for Schottky and Frenkel pairs, nearly all in halides, and a like calculation of neutral oxygen vacancies was 0.8 eV off."}, "notes": ["Charges from +2 to −4 were calculated, in a supercell of 50 atoms whose images lie 10.5 Å apart. There, at one mean-value k-point, away from Γ, VASP relaxed 44 defect structures with PBEsol, and then, with r²SCAN+rVV10, the best at each charge that the defect held. A relaxation stops, often at its first step in the second functional, once it is predicted to gain under 4 meV more in the first or 8 meV in the second, and that gain is counted. One that runs out of steps may have up to 50 meV left. The size correction (after Kumagai and Oba) uses a static permittivity of 9.4 to 14.1 by axis. Of two sites it is on the one that is lowest at a charge of 0, by 0.34 eV in PBEsol. Its other charges were started only there, and on another site its levels may differ.", "The remaining notes are on the crystal's structure and ground state.", "The gap in r²SCAN+rVV10 is typically 20 to 30% too narrow, by our tests.", "With spin–orbit coupling a gap in r²SCAN+rVV10 is usually too narrow, so it needn't be nearer the real one than the gap without."], "caution": "Some of these results are doubtful; see the notes after them.", "values": {"host_band_gap_eV": 2.53, "stable_charges": [1, 0, -1, -2], "transition_levels": [{"charges": "+1/0", "above_valence_band_eV": 0.12, "below_conduction_band_eV": 2.41}, {"charges": "0/-1", "above_valence_band_eV": 0.75, "below_conduction_band_eV": 1.78}, {"charges": "-1/-2", "above_valence_band_eV": 2.32, "below_conduction_band_eV": 0.21}], "formation_energy_with_fermi_level_at_valence_band_top_eV": {"+2": 1.35, "+1": 1.07, "0": 1.2, "-1": 1.95, "-2": 4.27, "-3": 7.15, "-4": 10.18}, "formation_energy_with_fermi_level_in_mid_gap_eV": 0.68, "growth_for_these_energies": {"favours_the_defect": "most", "chemical_potentials_from_elements_at_0_K_eV": {"Co": -0.19, "Ga": -0.67}, "in_equilibrium_with": ["the phases into which the crystal would decompose, in its place", "solid Ga₂Te₃ from the Materials Project", "solid CoTe₂ from the Materials Project", "solid Ga₇Te₁₀ from the Materials Project"]}, "unpaired_electrons": {"+1": null, "0": null, "-1": 3, "-2": 2}, "capture_of_a_carrier": {"charge_before": 0, "captures": "electron", "zero_phonon_line_eV": 1.78, "relaxation_energy_eV": 0.22, "mean_phonon_energy_meV": 30, "huang_rhys_factor": 7.3, "classical_barrier_to_nonradiative_capture_eV": 2.78, "emission_peak_if_radiative_eV": 1.56, "emission_width_at_300_K_eV": 0.26}}, "structure": {"cell": {"a": 11.956, "b": 6.483, "c": 7.385, "beta": 119.77}, "sites": [["Ga", "4a", 0, 0.0707, 0], ["Ga", "4a", 0.1481, 0.4065, 0.4809], ["Te", "4a", 0.3529, 0.3598, 0.0979], ["S", "4a", 0.0313, 0.4126, 0.1149], ["S", "4a", 0.1877, 0.0886, 0.6061]], "relaxed_in": "r²SCAN+rVV10", "starting_structure": "a calculated one from the Open Quantum Materials Database"}, "ground_state": {"method": "r²SCAN+rVV10", "program": "our DFT code", "energy_above_hull_meV_per_atom": 58, "magnetic_order": "none"}, "notes_on_the_results": {"notes": ["Aligned by the mean electrostatic potential, HSE06's valence-band top lies 0.32 eV below r²SCAN+rVV10's, and its conduction-band bottom 0.24 eV above r²SCAN+rVV10's, whose gap is 1.97 eV with the supercell's settings. These values leave out spin–orbit coupling, which narrows the ground state's gap by 0.11 eV. Unless it is said below, a deep level stays put while those edges move, so its depth changes by that edge's shift.", "At a charge of 0, with two unpaired electrons and 84% of the atoms' spin on one Co, it has 2 S at 2.15 to 2.26 Å and 2 Te at 2.53 to 2.56 Å, where Ga had 2 S at 2.23 to 2.34 Å and 2 Te at 2.60 to 2.63 Å. At a charge of −1, with three unpaired electrons and 87% of the atoms' spin on one Co, it has 2 S at 2.20 to 2.27 Å and 2 Te at 2.58 to 2.60 Å, where Ga had 2 S at 2.23 to 2.34 Å and 2 Te at 2.60 to 2.63 Å. At a charge of +1, with three unpaired electrons and 76% of the atoms' spin on one Co, it has 2 S at 2.11 to 2.23 Å and 2 Te at 2.52 to 2.55 Å, where Ga had 2 S at 2.23 to 2.34 Å and 2 Te at 2.60 to 2.63 Å. At a charge of −2, with two unpaired electrons and 93% of the atoms' spin on one Co, it has 2 S at 2.21 to 2.29 Å and 2 Te at 2.58 Å, where Ga had 2 S at 2.23 to 2.34 Å and 2 Te at 2.60 to 2.63 Å.", "These energies put the crystal 40 meV per atom above its competing phases of other formulas, so it is taken as level with them, which narrows the chemical potentials' range or fixes them.", "At a charge of 0 the defect can capture an electron from the conduction-band bottom, which frees 1.78 eV. The atoms then move, by 2.3 amu^½ Å in mass-weighted distance, and give 0.22 eV to phonons, so the emission peaks at 1.56 eV. Of that relaxation, 0.08 eV is the correction for the cell's size, mostly for the ions' polarisation beyond it. The motion and its forces are only those within the cell. By the forces that set off that motion, the phonons' mean energy is 30 meV, and so the Huang–Rhys factor is 7.3. That makes the band 0.19 eV wide at half its height in the cold, and 0.26 eV at 300 K. The two states' parabolas cross 2.8 eV up, which is the classical barrier to capture without light. Any error in HSE06's gap passes into these energies. Stiff modes rule the phonons' mean energy, so the Huang–Rhys factor is a lower bound. This isn't the light of a transition within Co's own d or f shells, which wasn't calculated. In our tests in GaN, this method's emission peaks were 0.15 to 0.9 eV too low.", "Where Co has a partly filled d or f shell, its levels are less sure, since r²SCAN misplaces such a shell. The spin isn't settled, since with one unpaired electron the charge of +1 lies only about 0.02 eV higher than with three; and with four unpaired electrons the charge of 0 lies only about 0.11 eV higher than with two. That near the conduction-band bottom, and at so high a charge, (−1/−2) may not lie in the gap at all, given the error of the correction for the cell's size.", "With the Fermi level less than 0.58 eV below the conduction-band bottom its energy is below zero, so it would form until it had pushed the Fermi level back.", "At a charge of +2, −3 and −4, where it isn't stable, the last carriers may be the band's own, which only so small a cell holds near the defect. The size correction reaches 2.1 eV, so the energy at a charge of −4 is less sure. The level (+1/0) lies inside r²SCAN's own valence band, and would leave the gap if it moved with that edge to HSE06's. The level (−1/−2) lies inside r²SCAN's own conduction band, and would leave the gap if it moved with that edge to HSE06's. An electron that might trap itself beside it wasn't sought. Only the nearest neighbours are listed, so longer bonds may be left out. HSE06 often makes so wide a gap too narrow, by a few tenths of an eV or, in the widest, by over 2 eV, so levels may lie further from one edge or both than is given, and one just inside the true gap may be missed. The edges' error also passes into the formation energies of charged states, and of those with a shallow or localised carrier.", "The remaining notes are on the crystal's structure and ground state.", "The crystal lies 58 meV per atom above another structure of this formula, one from the Materials Project in space group I4_1md."]}, "run_times": {"this_property": ["Our DFT code, r²SCAN single point, 2 runs (10 atoms): 8 s (36 k-points) and 23 s (180 k-points) on 4 vCPUs (AMD EPYC).", "Our DFT code, r²SCAN single point with band energies (10 atoms, 36 k-points, bands at 90 k-points): 10 s on 16 vCPUs (AMD EPYC).", "Our DFT code, r²SCAN single point with band energies, 3 runs (10 atoms): from 8 s (36 k-points, bands at 5 k-points) to 23 s (100 k-points, bands at 4 k-points) on 4 vCPUs, summing to 42 s.", "Our DFT code, HSE06 single point with band energies (10 atoms, 36 k-points, bands at 1 k-point): 84 s on 16 vCPUs (Intel Xeon).", "Our DFT code, r²SCAN DFPT Γ-point phonons, permittivity and Born charges with their ground state (10 atoms, 60 k-points, further k-points of its own for the field's response): 44 s on 16 vCPUs (AMD EPYC).", "pydefect, finite-size charge corrections, 50 runs: 2 to 4 s each on 4 vCPUs, summing to 2.0 min.", "Its runs, timed or not, include those on the perfect crystal, and any on an element, but not those behind its hull of competing phases."]}}